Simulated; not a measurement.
{"formula": "Ba2(NO3)(OH)3", "space_group": "P-62m", "property": "electric field gradients and quadrupole couplings", "method": {"name": "r²SCAN", "program": "dft", "known_error": "In our tests on 74 crystals, 83 quadrupole couplings of various elements lay typically 10% from the measured ones, and within 25% four times in five, though small ones can be far off."}, "notes": ["The gradients are for atoms at rest. Vzz is the tensor's principal value of largest size. A coupling is the size of eQVzz/h, for the isotope's tabulated quadrupole moment Q (Stone, IAEA, INDC(NDS)-0833, 2021). A site's number counts its element's sites in the structure's order.", "Our tests had no ²H, and no ¹⁴N in a molecule. Where water or a CH₃, NH₃ or NH₄ group turns, a measured coupling is an average, and can be far smaller.", "The remaining notes are on the crystal's structure and ground state.", "The gap in r²SCAN is typically 20 to 30% too narrow, by our tests."], "caution": "Some of these results are doubtful; see the notes after them.", "structure": {"cell": {"a": 6.94, "c": 3.809}, "sites": [["Ba", "2c", "1/3", "2/3", 0], ["N", "1a", 0, 0, 0], ["H", "3g", 0.3092, 0, 0.5], ["O", "3f", 0.8194, 0, 0], ["O", "3g", 0.4484, 0, 0.5]], "relaxed_in": "r²SCAN", "starting_structure": "a measured one from the Crystallography Open Database"}, "values": {"sites": {"Ba": {"Vzz_1e21_V_per_m2": -7.36, "asymmetry": 0.0, "isotope": "137Ba", "quadrupole_coupling_size_MHz": 42.0, "highest_NQR_line_MHz": 21.0}, "N": {"Vzz_1e21_V_per_m2": -0.38, "asymmetry": 0.0, "Vzz_axis": "along c", "isotope": "14N", "quadrupole_coupling_size_MHz": 0.188, "highest_NQR_line_MHz": 0.141}, "H": {"Vzz_1e21_V_per_m2": 4.56, "asymmetry": 0.0, "isotope": "2H", "quadrupole_coupling_size_MHz": 0.315, "highest_NQR_line_MHz": 0.236}, "O1": {"Vzz_1e21_V_per_m2": 21.7, "asymmetry": 0.84, "isotope": "17O", "quadrupole_coupling_size_MHz": 13.5, "highest_NQR_line_MHz": 3.66}, "O2": {"Vzz_1e21_V_per_m2": 13.8, "asymmetry": 0.02, "isotope": "17O", "quadrupole_coupling_size_MHz": 8.54, "highest_NQR_line_MHz": 2.56}}}, "ground_state": {"method": "r²SCAN", "program": "dft", "energy_above_hull_meV_per_atom": 0, "magnetic_order": "none"}, "notes_on_the_results": {"notes": ["By Löwdin's projections, N's p orbital along the axis of Vzz holds 1.16 electrons, and the two across it 0.98 each on average. These counts move charge from anions to cations, so they compare only between sites with like neighbours, and to about 0.03 electron. In our tests an imbalance of under 0.2 electron followed the gradient poorly.", "Where the asymmetry is near 1, Vzz's sign and axis say little."]}, "run_times": {"this_property": ["r²SCAN single point with electric field gradients (12 atoms, 270 k-points): 16 s on 4 vCPUs (AMD EPYC).", "r²SCAN single point (12 atoms, 270 k-points): 12 s on 4 vCPUs (AMD EPYC).", "Together these used 1.9 vCPU-minutes."]}}